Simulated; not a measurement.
{"formula": "La2Mo2O7", "space_group": "I4_1/a", "property": "lattice thermal conductivity", "of": {"temperature_K": 300}, "method": {"name": "the phonons' Boltzmann equation with three-phonon, four-phonon and isotope scattering but none by spins, and wave-like tunnelling between branches, on forces from r²SCAN+U", "program": "The DFT code, phono3py 4.13 and FourPhonon 1.3, with our own scripts for the force constants", "known_error": "Our test against measurement left out runs that failed such a check."}, "notes": ["The crystal is taken as perfectly ordered, and any mixing of its elements on one kind of site, as in a solid solution, would usually lower the conductivity, and greatly if their masses differ widely.", "The forces are those of the ferromagnetic state that was calculated, at 0 K. Heat that the spins carry is left out, and so is their scattering of phonons. That scattering would lower the lattice's part, above all where the spins are disordered. In our test at 300 K, MnF₂, MnO and MnTe, and NiO and Fe₂O₃ with a U, came out at 0.7 to 1.4 times their measured conductivities, but Cr₂O₃ at 3.4 times.", "Wavevectors q are in the reciprocal axes of the conventional cell.", "The remaining notes are on the crystal's structure and ground state.", "The gap in r²SCAN+U may be too narrow, but a U on Mo or W can also open a gap in a crystal that is really a metal.", "r²SCAN+U can choose the wrong magnetic order, or give one to a crystal that really has none.", "With a U, an order of the d orbitals can distort a crystal far more than it really does."], "caution": "Some of these results are doubtful; see the notes after them.", "structure": {"origin_choice": 2, "cell": {"a": 7.515, "c": 10.624}, "sites": [["La", "8c", 0, 0, 0], ["Mo", "8d", 0, 0, 0.5], ["O", "4a", 0, 0.25, 0.125], ["O", "8e", 0, 0.25, 0.4219], ["O", "16f", 0.204, 0.0441, 0.6319]], "relaxed_in": "r²SCAN+U (U = 2.7 eV on Mo)", "starting_structure": "a calculated one from the Alexandria database"}, "values": {"conductivity_W_per_m_K": null}, "ground_state": {"method": "r²SCAN+U", "program": "dft", "energy_above_hull_meV_per_atom": 0, "magnetic_order": "ferromagnetic"}, "notes_on_the_results": {"notes": ["The conductivity isn't settled, since the fitted force constants miss the cubic forces by 33.8%, where the limit is 25%. That is a failure of the fit, which in a magnet or a metal can come of the electrons changing their state as the atoms move.", "The solution itself came to 3.71 W/(m K), as a mean over directions. That and the figures below may be far off, and count as no values. The force constants were fitted to the forces in 64 randomly displaced supercells, with Born charges found by perturbation theory with PBEsol+U, on the crystal as relaxed in that, with a U of 4.38 eV on Mo.", "By direction, the solution came to 3.82 W/(m K) in the plane of a and b, and 3.50 along c.", "The heat capacity is 2.46 MJ/(m³ K). In displacements as large as classical thermal motion's, the cubic forces are 14% of the harmonic ones. The strongest bonds set that figure, which says little of a loosely held atom. Over all the modes, most of which carry little heat, the phonons' widths are on average 2.9% of their frequencies. Four-phonon collisions make 7% of the scattering of those that carry the heat.", "Half of the heat is carried by phonons below 63 cm⁻¹, and nine tenths below 188, in a spectrum that reaches 661. Half is carried by free paths of over 38 nm, in modes that hold 0.39% of the heat capacity. Half is carried by phonons that are faster than 3.0 km/s, and half by those that live longer than 9.9 ps. These medians follow whichever modes still carry the heat, so more scattering can raise them.", "By frequency, in steps of 50 cm⁻¹ from zero, the shares of the heat are 45, 30, 9, 8, 2 and 2%, with 4% above 300. By branch, counted from the lowest at each wavevector, the first 6 carry 28, 18, 6, 2, 1 and 19%, and the other 60 together 26%.", "These are the 8 modes with the largest shares of the heat on this mesh of 250 wavevectors, each with its number of equivalent wavevectors, its frequency, speed and lifetime, and their joint share: branch 1 at q = (1/5, 0, 0), ×4, 30 cm⁻¹, 3.1 km/s, 74 ps, 10.6%; branch 1 at q = (1/5, 0, 1/5), ×8, 36 cm⁻¹, 3.0 km/s, 36 ps, 7.2%; branch 6 at q = (1/5, 0, 1/5), ×8, 71 cm⁻¹, 5.9 km/s, 7.4 ps, 5.8%; branch 6 at q = (1/5, 1/5, 0), ×4, 79 cm⁻¹, 5.7 km/s, 14 ps, 5.2%; branch 2 at q = (1/5, 0, 1/5), ×8, 36 cm⁻¹, 3.0 km/s, 22 ps, 4.5%; branch 6 at q = (1/5, 1/5, 1/5), ×8, 88 cm⁻¹, 5.3 km/s, 7.1 ps, 4.0%; branch 2 at q = (1/5, 0, 0), ×4, 32 cm⁻¹, 3.5 km/s, 22 ps, 3.9%; branch 3 at q = (0, 0, 1/5), ×2, 41 cm⁻¹, 6.3 km/s, 22 ps, 3.9%. The modes nearest Γ also stand for the longer waves that the mesh misses, so their shares, and those of the lowest frequencies, depend on the mesh.", "It would be 9% higher without four-phonon scattering, the same with one isotope of each element, and 1% higher by relaxation times. Tunnelling between modes gives 15% of it, or 0.54 W/(m K), which is left out of the shares of the heat above. Our own correction for the longest sound waves, which phono3py's mesh samples poorly, gives 17% of the conductivity. In grains of 100 nm, whose walls scatter every phonon, it is 2.62 W/(m K), or 71% as much. That includes 0.54 W/(m K) of tunnelling, which was calculated again with the walls' scattering added to the modes' widths. Of the heat in those grains, tunnelling aside, half is carried below 79 cm⁻¹ and nine tenths below 239, and the lowest three branches carry 40%. With tunnelling, the conductivity within such a grain is 2.68 W/(m K) along a, 2.68 along b and 2.50 along c. Tunnelling isn't calculated again for the mean values without four-phonon scattering and with one isotope of each element, but is held at 0.54 W/(m K).", "By the fitted force constants, the lowest optical mode at Γ is 56 cm⁻¹, with 97% of its kinetic energy on La; and the lowest mode of the waves that double the cell, at q = (1/2, 0, 1/2), is 57 cm⁻¹, with 99% of its kinetic energy on La. A mode can be low because its atoms are heavy, so these shares needn't show which atom is held most loosely.", "A separate calculation of its harmonic spectrum, by frozen waves, found no imaginary mode at its own wavevectors.", "The remaining notes are on the crystal's structure and ground state.", "The crystal's relaxation began in space group Fd-3m with 22 atoms in the primitive cell, and didn't keep that symmetry.", "The gap depends on the magnetic order: on the k-points of the final runs in r²SCAN+U, an order with opposed spins at +16.7 meV per Mo has a gap about 0.3 eV wider than the given order's."]}, "run_times": {"this_property": ["Drawing of randomly displaced supercells: 2 s on 4 vCPUs (Intel Xeon).", "r²SCAN+U single point, 68 runs (spin-polarised): from 65 s (66 atoms, 9 k-points) to 18 min (88 atoms, 12 k-points) on 16 vCPUs, summing to 3.4 h.", "PBEsol+U single point, 4 runs (22 atoms, spin-polarised): from 9 s to 11 s (both of those: 3×3×3 k-mesh) on 4 vCPUs (AMD EPYC), summing to 38 s.", "PBEsol+U single point (22 atoms, 128 k-points, spin-polarised): 18 s on 16 vCPUs (AMD EPYC).", "PBEsol+U search for the lowest filling of the orbitals, 2 runs (22 atoms, 2×2×2 k-mesh, spin-polarised, light settings): 8 to 77 s each on 4 vCPUs (AMD EPYC).", "PBEsol+U relaxation, 2 runs (22 atoms, spin-polarised): 17 s (5×5×5 k-mesh, 2 steps) and 23 s (4×4×4 k-mesh, 8 steps) on 16 vCPUs (AMD EPYC).", "PBEsol+U single point with band energies, 3 runs (22 atoms, 5×5×5 k-mesh, spin-polarised): from 15 s (bands at 15 k-points) to 27 s (bands at 76 k-points) on 16 vCPUs (AMD EPYC), summing to 63 s.", "PBEsol+U DFPT permittivity and Born charges with their ground state (22 atoms, 75 k-points, 144-point k-mesh for the field's response in a reduced basis, spin-polarised): 6.9 min on 16 vCPUs (AMD EPYC).", "phono3py and FourPhonon, phonon Boltzmann transport with three-phonon scattering and randomly sampled four-phonon processes, after a fit of force constants to given forces (22 atoms, 250 three-phonon q-points): 4.0 min on 16 vCPUs (AMD EPYC).", "Together these used 58 vCPU-hours."]}}